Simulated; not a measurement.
{"step": "H2* → 2 H*", "face": "Ir(211)", "about": "Part of a network of reactions for the thermal atomic layer deposition of Ir on itself. The slab was cut from the crystal at rev-vdW-DF2's lattice (a = 3.859 Å), and is 8.5 Å thick, with its lowest 50% of atoms held. It has (111) terraces three atoms wide, between (100) steps. In rev-vdW-DF2's tests of this slab with Cl, CO and an adatom, a finer k-mesh than the energies' moved an energy of adsorption by up to 0.008 eV (0.4%), a wider cell (where the site was the same) by 0.009 eV (0.5%), and more held layers by 0.02 eV (1.2%), where the percentages are of those energies' mean size.", "method": "Plane-wave PAW DFT in our DFT code. rev-vdW-DF2 made the structures and vibrations, from starts that learned potentials proposed, and r²SCAN+rVV10, optB88-vdW and RPBE are single points on those structures. optB88-vdW is close kin to rev-vdW-DF2, so their agreement shows little, and RPBE has no dispersion, so it binds large fragments too weakly. A star marks what is adsorbed. Each fragment is alone in its cell on a clean face, where a film that grows is crowded and rough. Energies are electronic, with no zero-point energy unless they say so. The slab is Ir72, with its lowest 36 atoms held, in a cell of 1.09 nm² by 25 Å, with a dipole correction. Its k-mesh is 2×2 shifted for structures and 3×3 shifted for energies, which are extrapolated from a Gaussian smearing of 0.2 eV. Each energy had a search for lower electronic states. rev-vdW-DF2's also tested for a magnet, and the other methods have spin only where it found one. Wavenumbers are with the slab held still, so by the reduced mass the stretch of a bond to one of its atoms is too low, by up to about half where that atom is much the lighter. Reactants and products are each at their lowest found, and apart, from runs that aren't among those timed here. For a metal complex that any cycle doses, a whole silane, H2, O2, O3 and N2O, that is only among the forms in which it lands from the gas. Free molecules and solids were relaxed in rev-vdW-DF2 too, in cells and meshes of their own, and each method has one cutoff for them and the slab. Atoms count as bonded within 1.22 times the sum of their covalent radii plus 0.1 Å, and hollows of different stacking aren't told apart.", "search": "The learned potential PET-MAD began 18 scans and 40 guesses with the bonds half made, and refined the lowest, which it also tried at 24 other places. Another learned potential climbed from 32 copies of the lowest tops. DFT tried 1 of the lowest paths, and a lower one may exist. Moves between sites and conformers are taken to be faster than the step. One calculator jumped between all these structures, which is the likely cause of any warning on its trajectory's energy.", "known_errors": ["Against 15 barriers of small molecules on Ru, Rh, Ir and NiAl, derived from measurements (three are those of functionals that match molecular beams, one of them RPBE), the mean absolute error was 0.41 eV (46% of the mean size) in rev-vdW-DF2, 0.50 (55%) in r²SCAN+rVV10, 0.35 (39%) in optB88-vdW and 0.16 (18%) in RPBE. On average rev-vdW-DF2 put the 7 from the gas 0.56 eV (77%) too low, the 5 splittings on the surface 0.29 eV (31%) too low and the 3 recombinations 0.28 eV (22%) too high. In rev-vdW-DF2, 29 differences between them of over 0.2 eV (0.87 on average) were 58% off, and 86% had the right sign. So rev-vdW-DF2 missed our pass mark (0.2 eV and 25%, with differences under 50% off and 85% right in sign). RPBE met it. Trends between faces are barely tested. No measured case had a halogen, a precursor or a large ligand, or was on Mo or a silicide.", "A random 162 steps were searched again on PET-MAD alone, about three times as hard and from another seed. In rev-vdW-DF2 its top was over 0.1 eV lower (about 14% of a typical barrier) in 24, and that much higher in 11. Only 10 of the lower ones were converged saddles that lead to the products, and those were at most 0.5 eV lower.", "As a test of the program alone, VASP made r²SCAN+rVV10 single points on the same structures for 1099 steps of smaller fragments without spin. Its barriers differed from our DFT code's by a mean 0.004 eV (0.6% of their mean size), and by at most 0.03."], "outcome": "The top is a saddle that was converged on DFT's forces, with a negative curvature along its mode. DFT relaxations from its two sides gave the structures before and after it. Those could stop at 0.05 eV/Å, so either may be a shelf and no true minimum. The saddle's mode hardly changes the reacting H–H distance, so it's mainly another motion, such as a turn, a slide or an approach to the slab.", "top_above_the_reactants_eV": {"rev-vdW-DF2": 0.1, "r²SCAN+rVV10": 0.04, "optB88-vdW": 0.12, "RPBE": 0.23, "range": "0.19 eV, 155% of their mean size (0.08 eV without RPBE)"}, "top_above_the_free_molecule_eV": {"rev-vdW-DF2": 0.04, "r²SCAN+rVV10": -0.03, "optB88-vdW": 0.04, "RPBE": 0.24, "range": "0.27 eV, of values near zero (0.07 eV without RPBE)", "signs": "too near zero to tell"}, "reaction_energy_eV": {"rev-vdW-DF2": -1.48, "r²SCAN+rVV10": -1.76, "optB88-vdW": -1.35, "RPBE": -1.31, "range": "0.45 eV, 31% of their mean size (0.41 eV without RPBE)", "signs": "agree"}, "rates": {"about": "By transition-state theory, at kT/h over the highest in free energy of the top and the two sides, with no tunnelling, diffusion or count of equivalent paths. Where two fragments meet, a constant is per site, and is to be multiplied by both coverages. The adsorbate's atoms vibrate harmonically on a rigid slab, with imaginary modes and those under 50 cm⁻¹ raised to that, which understates the entropy of what is loosely bound.", "°C": [200, 300, 400], "forward": {"rev-vdW-DF2_zero_point_change_to_the_top_eV": 0.01, "rev-vdW-DF2_prefactor_over_the_top_at_300_°C_per_s": "2.7e+11", "log10_rate_constant_per_s": {"rev-vdW-DF2": [10.3, 10.5, 10.6], "r²SCAN+rVV10": [11.0, 11.0, 11.0], "optB88-vdW": [10.1, 10.3, 10.5], "RPBE": [9.0, 9.4, 9.6], "range": [2.0, 1.6, 1.4], "range_without_RPBE": [0.9, 0.7, 0.5]}}, "backward": {"rev-vdW-DF2_zero_point_change_to_the_top_eV": -0.03, "rev-vdW-DF2_prefactor_over_the_top_at_300_°C_per_s": "1.4e+14", "log10_rate_constant_per_s": {"rev-vdW-DF2": [-2.5, 0.6, 2.7], "r²SCAN+rVV10": [-4.9, -1.4, 1.1], "optB88-vdW": [-1.4, 1.5, 3.5], "RPBE": [-2.1, 0.9, 3.0], "range": [3.5, 2.9, 2.4], "range_without_RPBE": [3.5, 2.9, 2.4]}}, "from_the_gas": {"about": "Of an ideal gas that is trapped at every collision, and then either leaves or takes this step, on 15 sites a nm².", "collisions_per_site_and_s_at_10_Pa": [57000.0, 52000.0, 48000.0], "log10_chance_per_collision": {"rev-vdW-DF2": [-1.3, -1.1, -0.9], "r²SCAN+rVV10": [-0.6, -0.6, -0.5], "optB88-vdW": [-1.3, -1.1, -1.0], "RPBE": [-3.4, -2.9, -2.4], "range": [2.8, 2.3, 1.9], "range_without_RPBE": [0.7, 0.5, 0.5]}}}, "in_rev-vdW-DF2": {"apart": {"H2*": "no bond to the slab", "H*": "H to 2 Ir"}, "along_the_path": {"before": {"eV_against_the_top_on_the_structures_mesh": -0.1, "parting_H1–H2_Å": 0.75, "bonded": "no bond to the slab"}, "top": {"eV_against_the_top_on_the_structures_mesh": 0.0, "parting_H1–H2_Å": 0.77, "bonded": "no bond to the slab"}, "after": {"eV_against_the_top_on_the_structures_mesh": -1.15, "parting_H1–H2_Å": 3.25, "bonded": "H to 1 Ir; H to 2 Ir"}}, "at_the_top": {"bonds_to_the_slab_Å": "none, and the nearest contact is 2.37 Å", "own_bonds_Å": {"H1–H2": 0.77}, "bader_charge_e": 0.02, "bader_charges_e": {"H1": 0.02, "H2": -0.0}, "work_function_eV": {"clean": 5.53, "with_it": 5.39}, "largest_move_of_a_slab_atom_Å": 0.04, "wavenumbers_cm-1": "330i 95 226 277 360 3998", "structure_Å": "H1 0.00 0.00 1.46; H2 0.10 0.74 1.63"}}, "doubts": ["Some of these results are doubtful; see the notes after them."], "notes_on_the_results": {"doubts": ["On PET-MAD the molecule broke as it landed in 32 of 40 tries, so it probably also has a faster way to split than this one."]}, "run_times": ["a search for a fragment's poses with the learned potential PET-MAD (74 atoms): 238 s on 16 vCPUs (Intel Xeon).", "a search for a step's saddles with the learned potential PET-MAD (74 atoms): 2,955 s on 16 vCPUs (Intel Xeon).", "rev-vdW-DF2 search for a saddle and its ends in our DFT code, with the learned potential PET-MAD choosing the steps, 2 runs (74 atoms): 2,057 to 2,059 s each on 16 vCPUs (AMD EPYC, Intel Xeon).", "rev-vdW-DF2 relaxation of a slab in our DFT code (72 atoms): 37 s on 16 vCPUs (AMD EPYC).", "rev-vdW-DF2 single point on a slab in our DFT code, with a search for lower electronic states, 3 runs (72 to 74 atoms): 23 to 799 s each on 16 vCPUs (AMD EPYC, Intel Xeon).", "r²SCAN+rVV10 single point on a slab in our DFT code, with a search for lower electronic states, 2 runs (72 to 74 atoms): 120 to 281 s each on 16 vCPUs (AMD EPYC, Intel Xeon).", "optB88-vdW single point on a slab in our DFT code, with a search for lower electronic states, 2 runs (72 to 74 atoms): 48 to 56 s each on 16 vCPUs (AMD EPYC).", "RPBE single point on a slab in our DFT code, with a search for lower electronic states, 2 runs (72 to 74 atoms): 37 to 67 s each on 16 vCPUs (AMD EPYC, Intel Xeon).", "searches for saddles and their ends with a learned potential, and not DFT (74 atoms): 23 s on one shared H100.", "rev-vdW-DF2 force constants of an adsorbate by finite differences in our DFT code (74 atoms): 617 s on 16 vCPUs (Intel Xeon)."]}